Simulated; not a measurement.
{"formula": "Y2CoGe2", "space_group": "C2/m", "property": "plasma frequency and Fermi velocity", "method": {"name": "r²SCAN", "program": "The DFT code and BoltzTraP2 26.3.1", "known_error": "In our tests on 28 metals, its plasma frequencies missed the measured ones by 13% in the median and were mostly too high, most of all in the magnets Fe and FeSn, at 1.7 and 2.6 times the measured."}, "notes": ["BoltzTraP2 interpolated the bands from 850 irreducible k-points. The sums over the Fermi surface are at 300 K, without spin–orbit coupling. The plasma frequency is Drude's, unscreened. All electrons are taken to have one mean free path λ, which isn't calculated. Correlations that make electrons heavier are left out.", "These are the figures of the magnetic order that is given, and can change much with that order.", "The remaining notes are on the crystal's structure and ground state.", "r²SCAN puts the magnetic metals Cr, Fe and Co too low in energy beside many of their compounds, so one that has been made can seem unstable, most of all where that element is among its competing phases.", "r²SCAN can give a metal moments that are too large, or that the real one lacks, and can choose the wrong order."], "values": {"plasma_frequency_eV": 2.17, "rms_fermi_velocity_1e5_m_per_s": 2.5, "resistivity_times_mean_free_path_1e-16_ohm_m2": 32.4, "lowest_plasma_frequency_eV": 1.58, "highest_plasma_frequency_eV": 2.51, "resistivity_times_mean_free_path_along_best_axis_1e-16_ohm_m2": 25.6, "resistivity_times_mean_free_path_along_worst_axis_1e-16_ohm_m2": 58.5, "spin_polarisation_of_current_percent": 23}, "structure": {"cell": {"a": 10.502, "b": 4.217, "c": 10.232, "beta": 118.97}, "sites": [["Y", "4i", 0.0044, 0, 0.3311], ["Y", "4i", 0.1856, 0, 0.1035], ["Co", "4i", 0.2738, 0, 0.6287], ["Ge", "4i", 0.3468, 0, 0.431], ["Ge", "4i", 0.4908, 0, 0.1277]], "relaxed_in": "r²SCAN", "starting_structure": "a calculated one, made by putting other elements into a structure from the Materials Project or the Crystallography Open Database and relaxing it with the learned potential PET-OMat"}, "ground_state": {"method": "r²SCAN", "program": "dft", "energy_above_hull_meV_per_atom": 16, "magnetic_order": "ferromagnetic"}, "notes_on_the_results": {"notes": ["The plasma frequency is 2.51 eV along b, 2.30 at 4° from a and 1.58 at 4° from the normal to the ab plane, with a root mean square of 2.17.", "The resistivity times λ is 25.6 × 10⁻¹⁶ Ω m² along b, 27.5 at 6° from a and 58.5 at 6° from the normal to the ab plane, with a harmonic mean of 32.4.", "The mean plasma frequency is 1.70 eV for the majority spin and 1.35 eV for the minority spin, which add in squares. In these sums the two spins have 0.11 and 0.46 states per eV and atom, with root-mean-square velocities of 4.50 and 1.72 × 10⁵ m/s. With one relaxation time, the current's spin polarisation is 23%, in favour of the majority spin."]}, "run_times": {"this_property": ["r²SCAN single point with band energies, 5 runs (10 atoms, 800 k-points, spin-polarised): from 55 s (bands at 128 k-points) to 83 s (bands at 850 k-points) on 16 vCPUs (AMD EPYC), summing to 5.8 min.", "BoltzTraP2, band interpolation and Boltzmann transport, 3 runs (10 atoms, 12 bands): from 4 s (282 irreducible k-points) to 5 s (850 irreducible k-points) on 4 vCPUs (Intel Xeon), summing to 14 s.", "Together these used 94 vCPU-minutes."]}}